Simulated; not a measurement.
{"formula": "ScSnF5", "space_group": "Immm", "property": "band gap", "method": {"name": "HSE06, without phonons or spin–orbit coupling, but for the values that name the coupling", "program": "dft"}, "notes": ["The change that spin–orbit coupling makes to the gap is from HSE06 made self-consistent with it.", "Coordinates of k are in the reciprocal axes of the conventional cell."], "structure": {"cell": {"a": 4.061, "b": 6.951, "c": 8.573}, "sites": [["Sc", "2a", 0, 0, 0], ["Sn", "2c", 0.5, 0.5, 0], ["F", "2b", 0, 0.5, 0.5], ["F", "4g", 0, 0.2931, 0], ["F", "4i", 0, 0, 0.232]], "relaxed_in": "r²SCAN", "starting_structure": "a calculated one from the Alexandria database"}, "values": {"band_gap_eV": 4.24, "gap_type": "indirect", "valence_top_at": "zone-boundary point k = (0.5, 0, 0.5)", "conduction_bottom_at": "zone-boundary point k = (0, 0.5, 0.5)", "least_direct_gap_eV": 5.12, "least_direct_gap_at": "zone-boundary point k = (0, 0.5, 0.5)", "band_gap_with_spin_orbit_eV": 4.2, "least_direct_gap_with_spin_orbit_eV": 5.09}, "ground_state": {"method": "r²SCAN", "program": "dft", "energy_above_hull_meV_per_atom": 91, "band_gap_eV": 3.38, "band_gap_with_spin_orbit_eV": 3.34, "magnetic_order": "none"}, "notes_on_the_results": {"on_the_method": {"known_error": "In our tests on ten ionic halides to which it gave 4 to 6 eV, HSE06 was 1.1 to 2.6 eV narrower than the measured band gap."}}, "run_times": {"this_property": ["HSE06 single point with band energies (7 atoms, 45 k-points, bands at 4 k-points): 6 s on 16 vCPUs (AMD EPYC).", "HSE06 single point (7 atoms, 32 k-points): 6 s on 16 vCPUs (AMD EPYC).", "HSE06+SOC single point (7 atoms, 32 k-points): 17 s on 16 vCPUs (AMD EPYC).", "Together these used 7.7 vCPU-minutes."]}}